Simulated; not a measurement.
{"formula": "Cs2EuH4", "space_group": "I4/mmm", "property": "band gap", "method": {"name": "HSE06, without phonons or spin–orbit coupling", "program": "our DFT code", "known_error": "In our tests on three rock-salt chalcogenides of divalent europium, HSE06's gap was 1 to 1.5 eV narrower than the measured one, and we have no test on its other compounds."}, "notes": ["Whether the gap is direct is judged in the zone of the magnetic cell, which is twice as large as the crystal's primitive cell and folds its bands.", "With divalent europium this gap depends on the code: VASP's is usually about 0.3 eV narrower than our DFT code's.", "HSE06 with spin–orbit coupling isn't set up here for magnets.", "The remaining notes are on the crystal's structure and ground state.", "r²SCAN can make the volume of a compound of divalent Eu 5% too small.", "r²SCAN puts europium's filled 4f states too high, so the real gap may be much wider than r²SCAN's.", "r²SCAN+rVV10 can choose the wrong magnetic order, or give one to a crystal that really has none."], "structure": {"cell": {"a": 4.71, "c": 15.586}, "sites": [["Cs", "4e", 0, 0, 0.3512], ["Eu", "2a", 0, 0, 0], ["H", "4c", 0, 0.5, 0], ["H", "4e", 0, 0, 0.1549]], "relaxed_in": "r²SCAN+rVV10", "starting_structure": "a guess, made by putting other elements into another crystal's structure, and relaxing or resizing it with learned potentials"}, "values": {"band_gap_eV": 2.06, "gap_type": "direct", "least_direct_gap_eV": 2.06, "band_gap_with_spin_orbit_eV": null}, "ground_state": {"method": "r²SCAN+rVV10", "program": "our DFT code", "energy_above_hull_meV_per_atom": 56, "band_gap_eV": 0.32, "magnetic_order": "antiferromagnetic"}, "run_times": {"this_property": ["Our DFT code, HSE06 single point with band energies (14 atoms, 24 k-points, bands at 4 k-points, spin-polarised): 33 s on 16 vCPUs (Intel Xeon)."]}}